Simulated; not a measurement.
{"formula": "NiS", "space_group": "R3m", "property": "relaxed structure and ground state", "method": {"name": "rVV10", "program": "VASP 6.6.1", "in_general": "The crystal is relaxed with density functional theory in VASP, a plane-wave PAW code, using rVV10, a nonlocal van der Waals functional, with spin. DFT starts from a learned potential's guess (PET-MAD or PET-OMat) where that lies near the starting structure, and from the starting structure too where the guess goes far. A few collinear magnetic orders are tried wherever a moment survives, and the relaxation keeps the starting symmetry unless such an order lowers it. All this is at 0 K, for perfectly ordered crystals, without zero-point energy, spin–orbit coupling or a Hubbard U. VASP gives the energies, forces and stresses, and our own optimiser moves the atoms and the cell, with the stress corrected for the finite cutoff."}, "structure": {"cell": {"a": 9.66, "c": 3.187}, "sites": [["Ni", "9b", 0.0879, 0.9121, 0], ["S", "9b", 0.221, 0.779, 0.1405]], "relaxed_in": "rVV10", "starting_structure": "a measured one from the Crystallography Open Database", "before_relaxation": {"space_group": "R3m", "cell": {"a": 9.607, "c": 3.143}, "sites": [["Ni", "9b", 0.0877, 0.9123, 0], ["S", "9b", 0.2211, 0.7789, 0.1421]]}}, "values": {"volume_Å3_per_atom": 14.31, "density_g_per_cm3": 5.27, "formation_energy_eV_per_atom": -0.372, "band_gap_eV": 0.0, "magnetic_order": "none"}, "measured": ["Measured at an unlisted temperature: a = 9.607 Å and c = 3.143 Å (Grice and Ferguson, The Canadian Mineralogist 12, 248, 1974; COD 9004078). The relaxed volume is 2.5% larger. In the measured cell, the relaxed fractional coordinates put every atom within 0.01 Å of its measured place."], "notes_on_the_results": {"notes": ["Relaxed NiS: space group R3m, 6 atoms in the primitive cell, 14.31 Å³ per atom, 5.27 g/cm³", "Neighbours: Ni has 5 S (1 at 2.27, 2 at 2.28 and 2 at 2.40 Å) and 2 Ni at 2.55 Å. S has 5 Ni (1 at 2.27, 2 at 2.28 and 2 at 2.40 Å).", "Formation energy: −0.372 eV per atom, from ferromagnetic fcc Ni (space group Fm-3m) and orthorhombic S₈ (space group Fddd).", "Magnetism: no moments. No lower state came from starting with parallel or opposed spins.", "Band gap (rVV10): none, so it is a metal. The density of states at the Fermi level, averaged over about 0.1 eV, is 0.55 per eV per atom."]}, "run_times": {"this_calculation": ["VASP, rVV10 single point, 11 runs: from 37 s (6 atoms, 320 k-points, light settings) to 4.2 min (12 atoms, 160 k-points, spin-polarised, light settings) on 16 vCPUs, summing to 20 min.", "The learned potential PET-OMat, finite-difference Hessian to precondition DFT's relaxation (6 atoms): 11 s on 4 vCPUs (AMD EPYC).", "VASP, rVV10 relaxation (6 atoms, 250 k-points, 4 steps): 3.2 min on 16 vCPUs (AMD EPYC).", "VASP, rVV10 single point with band energies (6 atoms, 512 k-points, bands at 184 k-points): 82 s on 16 vCPUs (AMD EPYC).", "Together these used 6.7 vCPU-hours."]}}